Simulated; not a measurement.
{"formula": "NiBi3Te", "space_group": "P2_1/m", "property": "one free layer's structure and bands, and the energy to peel it off the crystal", "method": {"name": "r²SCAN+rVV10", "program": "dft", "known_error": "In our tests its exfoliation energies lay within the wide scatter of measurements for three crystals and 35% under the one measurement for a fourth, and of gapless layers only graphene has been compared, whose work function it put 0.3 eV too low."}, "notes": ["The layer's values leave out spin–orbit coupling.", "The layer was relaxed with about 14 Å of vacuum between its images, keeping its symmetry, and wasn't tested for distortions or unstable vibrations. Its cell is converged to about 0.3% by its stress, with any steps made between relaxations in fixed cells.", "The space group and the ground state are the bulk crystal's, as are the sizes of the errors in the later notes, though their warnings about the method hold for the layer too."], "caution": "Some of these results are doubtful; see the notes after them.", "values": {"exfoliation_energy_meV_per_Å2": 32.6, "exfoliation_energy_meV_per_atom": 112, "layer_band_gap_eV": 0.0, "layer_states_at_fermi_level_per_eV_per_atom": 0.38, "layer_work_function_eV": 4.31, "layer_magnetic_order": "none", "layer_thickness_between_outermost_nuclei_Å": 5.56, "layer_strain_when_freed_percent": {"least": -1.5, "greatest": -1.4}, "layer_spacing_in_the_crystal_Å": 8.2, "shortest_contact_between_layers_Å": 3.55}, "structure": {"free_layer": {"layer_group_in_its_standard_setting": "p2_1/m11", "cell": {"a": 4.069, "b": 8.185, "gamma": 90.0}, "columns": ["element", "x", "y", "height_Å"], "atoms": [["Ni", 0.75, 0.0636, -0.64], ["Ni", 0.25, 0.9364, 0.64], ["Bi", 0.75, 0.2618, -2.778], ["Bi", 0.25, 0.9461, -2.191], ["Bi", 0.75, 0.7366, -0.042], ["Bi", 0.25, 0.2634, 0.042], ["Bi", 0.75, 0.0539, 2.191], ["Bi", 0.25, 0.7382, 2.778], ["Te", 0.25, 0.5464, -2.514], ["Te", 0.75, 0.4536, 2.514]], "relaxed_in": "r²SCAN+rVV10"}, "bulk_crystal": {"cell": {"a": 8.301, "b": 4.133, "c": 8.99, "beta": 114.22}, "sites": [["Ni", "2e", 0.0275, 0.25, 0.4198], ["Bi", "2e", 0.1271, 0.25, 0.1677], ["Bi", "2e", 0.1697, 0.25, 0.7654], ["Bi", "2e", 0.738, 0.25, 0.4854], ["Te", "2e", 0.5869, 0.25, 0.8096]], "relaxed_in": "r²SCAN+rVV10", "starting_structure": "a calculated one from the Alexandria database"}}, "ground_state": {"method": "r²SCAN+rVV10", "program": "dft", "energy_above_hull_meV_per_atom": 68, "magnetic_order": "none"}, "notes_on_the_results": {"notes": ["The shortest contact between the crystal's layers is Bi–Bi, which may be partly a chemical bond, unlike those in the van der Waals crystals of our tests."]}, "run_times": {"this_property": ["r²SCAN+rVV10 single point, 14 runs (10 atoms): from 9 s (98 k-points, cell with vacuum) to 69 s (784 k-points) on 16 vCPUs, summing to 7.5 min.", "r²SCAN+rVV10 relaxation in a fixed cell, 5 runs (10 atoms, 98 k-points, cell with vacuum): from 12 s (5 steps) to 48 s (6 steps) on 16 vCPUs, summing to 2.1 min.", "r²SCAN+rVV10 single point with band energies (10 atoms, 98 k-points, bands at 122 k-points, cell with vacuum): 30 s on 16 vCPUs (Intel Xeon).", "Together these used 2.7 vCPU-hours."]}}